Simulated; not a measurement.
{"formula": "LaCoNi4", "space_group": "Cmmm", "property": "electric field gradients and quadrupole couplings", "method": {"name": "r²SCAN", "program": "our DFT code", "known_error": "In our tests on 74 crystals, none a known magnet or with a U, 83 quadrupole couplings lay typically 10% from the measured ones, but small ones can be far off, and in four salts with nearly degenerate d orbitals Fe's Mössbauer splittings were mostly 1.6 to 3 times too large."}, "notes": ["The gradients are for atoms at rest. Vzz is the tensor's principal value of largest size. A coupling is the size of eQVzz/h, for the isotope's tabulated quadrupole moment Q (Stone, IAEA, INDC(NDS)-0833, 2021). A site's number counts its element's sites in the structure's order.", "The gradients are those of the magnetic state, whose order, uneven filling of the orbitals or slight distortion can give a site a gradient or an asymmetry that the structure's symmetry forbids. Where it makes a site's atoms differ, the largest is given. An NQR line leaves out the hyperfine field of that order, which would split it.", "The remaining notes are on the crystal's structure and ground state.", "r²SCAN puts the magnetic metals Cr, Fe and Co too low in energy beside many of their compounds, so one that has been made can seem unstable, most of all where that element is among its competing phases.", "r²SCAN can give a metal moments that are too large, or that the real one lacks, and can choose the wrong order."], "caution": "Some of these results are doubtful; see the notes after them.", "values": {"sites": {"La": {"Vzz_1e21_V_per_m2": 8.5, "asymmetry": 0.47, "isotope": "139La", "quadrupole_coupling_size_MHz": 42.3, "highest_NQR_line_MHz": 8.87}, "Co": {"Vzz_1e21_V_per_m2": -5.14, "asymmetry": 0.35, "Vzz_axis": "along b", "isotope": "59Co", "quadrupole_coupling_size_MHz": 52.2, "highest_NQR_line_MHz": 11.0}, "Ni1": {"Vzz_1e21_V_per_m2": -1.97, "asymmetry": 0.99, "isotope": "61Ni", "quadrupole_coupling_size_MHz": 7.71, "highest_NQR_line_MHz": 4.44}, "Ni2": {"Vzz_1e21_V_per_m2": 1.83, "asymmetry": 0.16, "isotope": "61Ni", "quadrupole_coupling_size_MHz": 7.17, "highest_NQR_line_MHz": 3.6}}}, "structure": {"cell": {"a": 5.125, "b": 8.413, "c": 3.958}, "sites": [["La", "2a", 0, 0, 0], ["Co", "2c", 0.5, 0, 0.5], ["Ni", "4f", 0.25, 0.25, 0.5], ["Ni", "4i", 0, 0.341, 0]], "relaxed_in": "r²SCAN", "starting_structure": "a calculated one from the Materials Project"}, "ground_state": {"method": "r²SCAN", "program": "our DFT code", "energy_above_hull_meV_per_atom": 35, "magnetic_order": "ferromagnetic"}, "notes_on_the_results": {"notes": ["By Löwdin's projections, Co's d orbitals hold 7.69 electrons, and dxy + dx²−y² − (dxz + dyz)/2 − dz² is 0.00, with z along the axis of Vzz. These counts move charge from anions to cations, so they compare only between sites with like neighbours, and to about 0.03 electron. A positive imbalance makes Vzz more positive, but uneven p orbitals, which aren't counted, often outweigh it.", "The gradient at Ni1 and Ni2 is less sure than the known error says. In our repeats of gradients over 0.3 × 10²¹ V/m² that passed our other checks, our DFT code's and VASP's sizes differed by over a quarter at 17 of 48 sites of Ni and 12 of 44 of Ir, against 4% of all others.", "At La, Ni1 and Ni2, a coarser mesh of k-points may change the gradient by up to a quarter, or by 0.04 × 10²¹ V/m² where it is small.", "Where the asymmetry is near 1, Vzz's sign and axis say little."]}, "run_times": {"this_property": ["Our DFT code, r²SCAN single point with electric field gradients, 2 runs (6 atoms, spin-polarised): 86 s (2,160 k-points) and 2.5 min (4,608 k-points) on 16 vCPUs (AMD EPYC).", "Our DFT code, r²SCAN single point (6 atoms, 1,100 k-points, spin-polarised): 2.8 min on 4 vCPUs (AMD EPYC).", "Together these used 74 vCPU-minutes."]}}